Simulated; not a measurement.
{"material": "amorphous Ge₂₀Te₅₃Se₂₇", "family": "infrared chalcogenide glasses", "design": {"base": "Te", "second": "Ge", "second_percent": 20, "third": "Se", "third_percent": 27, "fourth": null, "fourth_percent": 0}, "nominal_atomic_percent": {"Ge": 20.0, "Se": 27.0, "Te": 53.0}, "method": "One cell of this glass, which learned potentials quenched from the melt and DFT then relaxed. One cell's values scatter about the glass's. The melts were cooled under a load, which was chosen to bring six trial glasses near their measured densities. So fast a quench leaves more disorder than a real glass has, and the composition may really crystallise or unmix. VASP then calculated the cells in r²SCAN+rVV10 at one k-point, without spin. A cell counts as relaxed if no force is over 0.15 eV/Å. A learned potential proposes how the ions follow a strain or a field, and directions in which it slides are pinned. That can leave one cell's modulus a fifth too high. The moduli are Voigt's averages, an upper bound. Neighbours are counted within 0.4 Å of the sum of their covalent radii but not across four-membered rings, and their means are over the atoms. The mean bond length averages each kind of bond's median. The formation energy is from the elements' crystals and molecules, whose runs had their own cutoff and k-meshes, with no correction. The electrons' responses are plain r²SCAN's. The spectrum is of independent electrons on a finer mesh, with the empty bands raised by HSE06's shift. Tauc's line is fitted where α is 100,000 to 400,000 per cm. The index is at 1550 nm, from that spectrum alone. The index leaves out the defects' absorption, below the Tauc gap or under 0.25 eV in r²SCAN. A nearly gapless cell's index can be a fifth from the others'.", "check_against_measurements": {"summary": "Against measurements on chalcogenide films and glasses, this method's mean error, and its root-mean-square error in a change, were: density 3% low and 4% (32 cases, and 1 with no value); Young's modulus 14% low and 20% (32 cases); index 7% high and 11% (18 cases); dielectric constant κ 4% high and 24% (8 cases, and 2 with no value); Tauc gap 22% low and 29% (27 cases). Over amorphous materials of all sorts, they were 1% high and 2% for 50 bond lengths, and 1% high and 13% for 53 coordination numbers. Between like materials the Tauc gap did no better than predicting no change. There were too few cases to judge dielectric constant κ. No formation energy or thermal conductivity was compared.", "properties": {"density": {"bar": "met", "least_change_taken_as_resolved": "10%"}, "Young's modulus": {"bar": "missed, with an error in a change of 20%, against a bar of 13% and 44% for predicting no change", "least_change_taken_as_resolved": "22%"}, "refractive index": {"bar": "missed, with an error in a change of 11%, against a bar of 3.5% and 22% for predicting no change", "least_change_taken_as_resolved": "13%"}, "mean bond length": {"bar": "missed, with an error in a change of 2.7% among films, against a bar of 2% and 22% for predicting no change", "least_change_taken_as_resolved": "4%"}, "mean coordination number": {"bar": "missed, with an error in a change of 13% (15% among films), against a bar of 10% and 69% for predicting no change", "least_change_taken_as_resolved": "17%"}}, "failed": {"Tauc gap, between like materials": "an error in a change of 29%, against a bar of 9% and 24% for predicting no change"}}, "atoms_in_the_cell": {"Ge": 20, "Se": 27, "Te": 53}, "density_g_per_cm3": 5.078, "youngs_modulus_gpa": 18.448, "mean_coordination": 2.56, "mean_bond_length_angstrom": 2.619, "formation_energy_ev_per_atom": -0.018, "bulk_modulus_gpa": 15.014, "shear_modulus_gpa": 7.122, "failures": [], "structure_from_the_learned_potential": {"cubic_cell_side_angstrom": 15.001, "positions_angstrom": {"Ge": [[8.333, 5.056, 14.679], [7.078, 2.816, 12.202], [11.455, 14.662, 7.949], [0.576, 4.321, 13.58], [13.357, 6.225, 2.603], [13.106, 2.954, 7.273], [6.245, 3.759, 5.797], [11.932, 12.724, 11.545], [9.581, 1.15, 10.486], [13.363, 8.559, 1.698], [1.487, 2.05, 6.969], [13.74, 12.034, 8.578], [7.61, 4.645, 2.762], [3.315, 4.267, 11.549], [8.59, 13.935, 10.176], [7.896, 10.168, 6.076], [7.303, 10.988, 2.981], [1.457, 7.442, 2.681], [12.09, 4.702, 14.496], [3.326, 8.411, 4.93]], "Se": [[14.755, 1.969, 8.622], [5.439, 4.398, 3.67], [9.854, 8.894, 6.459], [9.367, 2.253, 12.554], [0.614, 0.895, 5.14], [0.947, 3.519, 11.404], [6.545, 9.129, 4.336], [11.711, 11.311, 9.474], [8.149, 12.247, 4.852], [13.196, 13.538, 6.828], [6.986, 7.301, 9.176], [0.548, 5.315, 2.186], [6.559, 4.942, 13.103], [9.457, 12.608, 11.93], [13.888, 6.039, 13.722], [3.79, 7.629, 2.68], [10.254, 5.82, 13.495], [7.89, 5.387, 6.406], [11.167, 1.653, 6.647], [9.318, 13.579, 7.905], [0.621, 8.98, 1.084], [11.737, 4.69, 1.859], [0.969, 8.047, 4.935], [11.974, 9.002, 14.861], [6.579, 3.101, 9.893], [12.444, 2.464, 13.855], [7.603, 6.578, 1.351]], "Te": [[4.133, 9.725, 13.697], [2.612, 13.123, 9.007], [9.008, 10.038, 1.23], [1.391, 12.128, 5.828], [13.637, 14.144, 3.008], [6.15, 11.713, 14.3], [1.795, 4.462, 6.038], [12.913, 6.199, 5.141], [6.073, 0.634, 13.304], [2.528, 14.761, 1.859], [14.786, 9.954, 7.466], [12.046, 4.913, 8.569], [14.858, 12.277, 14.444], [12.626, 10.002, 3.759], [9.298, 14.328, 0.301], [2.945, 5.229, 14.139], [4.673, 7.345, 6.827], [10.883, 12.113, 0.304], [10.099, 0.475, 2.786], [5.328, 12.295, 1.834], [1.783, 7.915, 12.38], [8.283, 2.825, 1.023], [13.344, 8.495, 9.562], [14.815, 2.26, 14.992], [5.586, 8.174, 11.285], [0.109, 13.37, 10.356], [2.899, 6.723, 10.166], [3.825, 11.019, 5.087], [0.254, 11.96, 3.2], [7.827, 9.023, 12.852], [3.493, 11.693, 11.509], [6.66, 10.474, 8.339], [13.83, 10.091, 13.105], [7.166, 1.299, 5.899], [9.853, 8.898, 11.033], [3.042, 2.271, 0.631], [12.089, 0.423, 10.404], [14.558, 6.064, 9.143], [3.383, 1.148, 13.141], [12.836, 14.093, 14.267], [4.284, 4.348, 7.521], [6.275, 0.355, 3.5], [3.496, 0.5, 4.289], [11.136, 13.264, 3.957], [5.592, 12.964, 7.674], [10.123, 8.71, 3.813], [3.684, 1.538, 8.206], [1.098, 10.298, 11.038], [14.129, 3.59, 4.928], [9.112, 6.388, 10.211], [8.852, 2.833, 8.63], [5.991, 14.013, 10.229], [9.506, 4.737, 4.557]]}}, "structure_relaxed_by_dft": {"cubic_cell_side_angstrom": 15.013, "positions_angstrom": {"Ge": [[8.346, 4.993, 14.719], [7.182, 2.748, 12.252], [11.443, 14.644, 7.929], [0.519, 4.292, 13.496], [13.431, 6.258, 2.533], [13.034, 2.951, 7.121], [6.168, 3.683, 5.834], [11.95, 13.041, 11.82], [9.617, 1.186, 10.47], [13.399, 8.581, 1.603], [1.416, 2.023, 6.921], [13.756, 12.029, 8.736], [7.563, 4.589, 2.787], [3.368, 4.527, 11.506], [8.635, 13.986, 10.266], [7.826, 10.227, 6.006], [7.057, 11.168, 3.055], [1.467, 7.523, 2.658], [12.073, 4.667, 14.473], [3.21, 8.48, 5.028]], "Se": [[14.66, 2.006, 8.531], [5.39, 4.295, 3.673], [9.894, 9.05, 6.086], [9.496, 2.262, 12.571], [0.522, 0.921, 5.052], [1.122, 3.408, 11.395], [6.424, 9.214, 4.325], [11.852, 11.405, 9.967], [8.002, 12.375, 4.891], [13.002, 13.264, 6.835], [7.03, 7.206, 9.113], [0.626, 5.368, 2.123], [6.544, 4.823, 13.165], [9.479, 12.711, 12.084], [13.829, 6.007, 13.596], [3.802, 7.683, 2.807], [10.227, 5.774, 13.49], [7.768, 5.386, 6.41], [11.112, 1.557, 6.562], [9.35, 13.478, 8.03], [0.66, 9.072, 1.025], [11.798, 4.706, 1.821], [0.849, 8.193, 4.869], [11.87, 8.931, 14.898], [6.526, 2.963, 9.971], [12.437, 2.415, 13.87], [7.523, 6.506, 1.348]], "Te": [[4.251, 9.561, 13.746], [2.682, 13.041, 9.002], [8.644, 10.021, 1.267], [1.41, 12.234, 6.012], [13.49, 14.064, 2.918], [6.535, 11.387, 14.377], [1.81, 4.453, 6.045], [12.917, 6.168, 5.061], [6.182, 0.594, 13.354], [2.403, 14.74, 1.771], [14.783, 9.872, 7.722], [11.976, 4.932, 8.386], [0.408, 13.771, 13.817], [12.729, 10.045, 3.706], [9.648, 14.236, 0.261], [2.83, 5.352, 14.12], [4.368, 7.324, 6.967], [10.936, 11.569, 0.358], [10.175, 0.434, 2.752], [5.256, 12.402, 1.656], [1.768, 7.952, 12.733], [8.35, 2.769, 1.072], [13.392, 8.432, 9.798], [14.837, 2.259, 14.997], [5.652, 8.067, 11.224], [0.15, 13.622, 10.225], [2.611, 7.04, 10.226], [3.75, 11.095, 5.115], [0.234, 11.942, 3.324], [7.916, 8.815, 12.825], [3.62, 11.533, 11.544], [6.729, 10.3, 8.366], [14.573, 11.167, 13.484], [7.127, 1.246, 5.902], [9.983, 8.667, 11.012], [3.026, 2.156, 0.438], [12.154, 0.49, 10.324], [14.518, 5.995, 9.223], [3.563, 1.366, 12.847], [12.719, 14.005, 14.7], [4.225, 4.22, 7.605], [6.302, 0.367, 3.428], [3.533, 0.575, 4.134], [11.077, 13.078, 3.872], [5.571, 12.8, 7.784], [10.252, 8.534, 3.581], [3.553, 1.43, 8.257], [1.078, 10.374, 11.261], [14.171, 3.508, 4.803], [9.12, 6.198, 10.171], [8.772, 2.843, 8.644], [6.036, 13.955, 10.289], [9.431, 4.763, 4.6]]}}, "run_times": ["melt and quench on a learned NEP in LAMMPS, and an anneal on PET-MAD-S 1.6, 6 runs (100 atoms): 1,042 to 1,147 s each on 4 vCPUs (AMD EPYC).", "r²SCAN+rVV10 relaxation in VASP, 6 runs (100 atoms): 1,031 to 1,864 s each on 16 vCPUs (AMD EPYC, Intel Xeon).", "r²SCAN response to a field in VASP, 4 runs (100 atoms): 2,059 to 6,875 s each on 16 vCPUs (AMD EPYC).", "r²SCAN+rVV10 force constants in VASP, 4 runs (100 atoms): 828 to 1,121 s each on 16 vCPUs (AMD EPYC).", "r²SCAN+rVV10 elastic constants in VASP, 6 runs (100 atoms): 949 to 1,805 s each on 16 vCPUs (AMD EPYC).", "HSE06 levels in VASP, 4 runs (100 atoms): 276 to 388 s each on 16 vCPUs (AMD EPYC).", "r²SCAN optical spectrum in VASP, 4 runs (100 atoms): 406 to 1,507 s each on 16 vCPUs (AMD EPYC, Intel Xeon)."]}